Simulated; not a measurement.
{"formula": "Ti3Se", "space_group": "Cmcm", "property": "Raman spectrum", "method": {"name": "harmonic modes at Γ, from force constants by perturbation theory in r²SCAN", "program": "The DFT code, with our own scripts for the modes and their symmetries", "known_error": "In our tests on 8 metals, half of 23 measured Raman lines were met within 2.1%, but three were 13 to 15% off."}, "notes": ["Only a few kinds of bond are examined in naming a mode's motion, so it may also stretch others.", "The lines' areas aren't calculated.", "The k-points can move a metal's low modes far: in our tests a denser mesh raised one by half in one metal, and made a large imaginary one real in another."], "caution": "Some of these results are doubtful; see the notes after them.", "structure": {"cell": {"a": 3.412, "b": 9.527, "c": 8.015}, "sites": [["Ti", "4c", 0, 0.0547, 0.25], ["Ti", "8f", 0, 0.365, 0.0398], ["Se", "4c", 0, 0.769, 0.25]], "relaxed_in": "r²SCAN", "starting_structure": "a calculated one from the Alexandria database"}, "values": {"lines_allowed_by_symmetry": 12, "strongest_line_cm-1": null, "strongest_line_percent_of_area": null, "strongest_line_efficiency_1e-9_per_cm_per_sr": null, "total_efficiency_1e-9_per_cm_per_sr": null, "lines": [{"frequency_cm-1": 103, "symmetry": "Ag", "kinetic_energy_and_motion": "Se 63%, Ti 37%"}, {"frequency_cm-1": 106, "symmetry": "B1g", "kinetic_energy_and_motion": "Ti 52%, Se 48%"}, {"frequency_cm-1": 128, "symmetry": "B3g", "kinetic_energy_and_motion": "Ti 97%"}, {"frequency_cm-1": 201, "symmetry": "B3g", "kinetic_energy_and_motion": "Se 83%, Ti 17%"}, {"frequency_cm-1": 211, "symmetry": "B1g", "kinetic_energy_and_motion": "Ti 92%"}, {"frequency_cm-1": 238, "symmetry": "B2g", "kinetic_energy_and_motion": "Ti 100%"}, {"frequency_cm-1": 247, "symmetry": "Ag", "kinetic_energy_and_motion": "Ti 84%, Se 16%; stretches Ti–Se"}, {"frequency_cm-1": 263, "symmetry": "B3g", "kinetic_energy_and_motion": "Ti 99%"}, {"frequency_cm-1": 270, "symmetry": "B1g", "kinetic_energy_and_motion": "Ti 55%, Se 45%; stretches Ti–Se"}, {"frequency_cm-1": 286, "symmetry": "Ag", "kinetic_energy_and_motion": "Ti 96%"}, {"frequency_cm-1": 297, "symmetry": "B3g", "kinetic_energy_and_motion": "Ti 87%"}, {"frequency_cm-1": 300, "symmetry": "Ag", "kinetic_energy_and_motion": "Ti 84%, Se 16%; stretches Ti–Se"}], "optical_modes_by_where_symmetry_allows_them": {"Raman": "4Ag + 3B1g + B2g + 4B3g", "infrared": "3B1u + 3B2u + 2B3u", "neither Raman nor infrared": "Au"}}, "ground_state": {"method": "r²SCAN", "program": "dft", "energy_above_hull_meV_per_atom": 3, "magnetic_order": "none"}, "notes_on_the_results": {"notes": ["In r²SCAN the crystal has no gap, so any laser would be in resonance.", "A separate calculation of its harmonic spectrum, by frozen waves, found no imaginary mode at its own wavevectors."]}, "run_times": {"this_property": ["r²SCAN DFPT Γ-point phonons with their ground state (8 atoms, 648 k-points): 7.6 min on 16 vCPUs (AMD EPYC)."]}}